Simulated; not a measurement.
{"formula": "Mg2Al2Te2S3", "space_group": "P-3m1", "property": "band gap under pressure", "method": {"name": "r²SCAN+rVV10, from cells of slightly less and more volume with the shape and atoms relaxed, at 0 K", "program": "dft", "known_error": "In our tests of r²SCAN on nine mostly stiff crystals without moments, the gap's dE/d ln V was on average 1.0 eV from the measured one and its dE/dP 7 meV per GPa, though a soft crystal's error per GPa can be many times that."}, "notes": ["Its molecules, chains or layers are only weakly bound to one another, so the modulus, and any slope per GPa, is rough.", "The slopes leave out spin–orbit coupling, which can change them.", "The remaining notes are on the crystal's structure and ground state.", "The gap in r²SCAN+rVV10 is typically 20 to 30% too narrow, by our tests.", "With spin–orbit coupling a gap in r²SCAN+rVV10 is usually too narrow, so it needn't be nearer the real one than the gap without."], "caution": "Some of these results are doubtful; see the notes after them.", "values": {"gap_slope_with_pressure_meV_per_GPa": -85.2, "gap_slope_with_log_volume_eV": 2.93, "least_direct_gap_slope_with_log_volume_eV": 0.63, "hydrostatic_bulk_modulus_GPa": 34.4}, "structure": {"cell": {"a": 3.939, "c": 16.065}, "sites": [["Mg", "2d", "1/3", "2/3", 0.0915], ["Al", "2d", "1/3", "2/3", 0.6945], ["Te", "2d", "1/3", "2/3", 0.3868], ["S", "1a", 0, 0, 0], ["S", "2d", "1/3", "2/3", 0.8296]], "relaxed_in": "r²SCAN+rVV10", "starting_structure": "a calculated one, made by putting other elements into a structure from the Materials Project or the Crystallography Open Database and relaxing it with the learned potential PET-OMat"}, "ground_state": {"method": "r²SCAN+rVV10", "program": "dft", "energy_above_hull_meV_per_atom": 34, "band_gap_eV": 2.6, "band_gap_with_spin_orbit_eV": 2.35, "magnetic_order": "none"}, "notes_on_the_results": {"notes": ["With 2% less and more volume (steps of 0.02 in ln V), and the shape and atoms relaxed, the pressure changes by +0.77 and −0.60 GPa, which is a bulk modulus of 34.4 GPa. Each 1% of volume changes a by 0.22% and c by 0.56%.", "The r²SCAN+rVV10 gap changes by −57 meV when squeezed and by +60 meV when stretched, so dE/d ln V is 2.93 eV and dE/dP is −85.2 meV per GPa.", "The least direct gap changes by −11 meV when squeezed and by +14 meV when stretched, so its dE/d ln V is 0.63 eV and its dE/dP is −18.4 meV per GPa.", "A slope of under 1 eV in the volume is within the method's error, so even its sign is unsure."]}, "run_times": {"this_property": ["r²SCAN+rVV10 relaxation in a fixed cell, 3 runs (9 atoms, 225 k-points): from 16 s (5 steps) to 20 s (3 steps) on 4 vCPUs (Intel Xeon), summing to 55 s.", "r²SCAN+rVV10 relaxation in a fixed cell, 4 runs (9 atoms, 225 k-points): from 7 s (1 step) to 13 s (2 steps) on 16 vCPUs (AMD EPYC), summing to 40 s.", "r²SCAN+rVV10 single point with band energies, 3 runs (9 atoms, 72 k-points, bands at 34 k-points): 6 to 9 s each on 4 vCPUs, summing to 21 s.", "Together these used 16 vCPU-minutes."]}}